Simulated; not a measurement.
{"material": "amorphous Al₇₈Zr₂₂ oxide", "family": "silicate glasses and oxynitrides", "design": {"base": "Al", "second": "Zr", "second_percent": 22, "third": null, "third_percent": 0, "fourth": null, "fourth_percent": 0, "nitrogen": 0}, "nominal_atomic_percent": {"Al": 29.89, "O": 61.69, "Zr": 8.43}, "method": "One cell of this glass, which learned potentials quenched from the melt and DFT then relaxed. One cell's values scatter about the glass's. Springs kept the hot anions from pairing. So fast a quench leaves more disorder than a real glass has, and the composition may really crystallise or unmix. VASP then calculated the cells in r²SCAN+rVV10 at one k-point, without spin. A cell counts as relaxed if no force is over 0.15 eV/Å. A learned potential proposes how the ions follow a strain or a field, and directions in which it slides are pinned. That can leave one cell's modulus a fifth too high. The moduli are Voigt's averages, an upper bound. Neighbours are counted within 1.32 times the cation's usual distance to its three nearest anions, and their means are over the cations. The mean bond length averages each kind of bond's median. The formation energy is from the elements' crystals and molecules, whose runs had their own cutoff and k-meshes, with no correction. The electrons' responses are plain r²SCAN's. The spectrum is of independent electrons on a finer mesh, with the empty bands raised by HSE06's shift. Tauc's line is fitted where α is 30,000 to 200,000 per cm, and no gap is given where it ends well below the cells' lowest transitions. The index is at 633 nm, from ε∞ in a finite field, with that spectrum's dispersion.", "check_against_measurements": {"summary": "Against measurements on dense films and bulk glasses of oxides and oxynitrides, this method's mean error, and its root-mean-square error in a change, were: density 1% low and 5% (45 cases); Young's modulus 18% low and 21% (29 cases); index 1% high and 3% (34 cases); dielectric constant κ 3% low and 37% (76 cases); Tauc gap 13% low and 23% (31 cases, and 1 with no value). Over amorphous materials of all sorts, they were 1% high and 2% for 50 bond lengths, and 1% high and 13% for 53 coordination numbers. No formation energy or thermal conductivity was compared.", "properties": {"density": {"bar": "met", "least_change_taken_as_resolved": "12%"}, "Young's modulus": {"bar": "missed, with an error in a change of 21% (23% among films), against a bar of 11% and 64% for predicting no change", "least_change_taken_as_resolved": "26%"}, "refractive index": {"bar": "missed, with an error in a change of 4.1% among films, against a bar of 3.5% and 19% for predicting no change", "least_change_taken_as_resolved": "7%"}, "dielectric constant κ": {"bar": "missed, with an error in a change of 37% (45% among films), against a bar of 15% and 90% for predicting no change", "least_change_taken_as_resolved": "45%"}, "Tauc gap": {"bar": "missed, with an error in a change of 23%, against a bar of 9% and 39% for predicting no change", "least_change_taken_as_resolved": "26%"}, "mean bond length": {"bar": "missed, with an error in a change of 2.7% among films, against a bar of 2% and 22% for predicting no change", "least_change_taken_as_resolved": "4%"}, "mean coordination number": {"bar": "missed, with an error in a change of 13% (15% among films), against a bar of 10% and 69% for predicting no change", "least_change_taken_as_resolved": "17%"}}}, "atoms_in_the_cell": {"Al": 30, "O": 61, "Zr": 8}, "density_g_per_cm3": 3.713, "youngs_modulus_gpa": 120.939, "mean_coordination": 4.816, "mean_bond_length_angstrom": 1.878, "formation_energy_ev_per_atom": -3.305, "bulk_modulus_gpa": 72.886, "shear_modulus_gpa": 49.425, "failures": [], "structure_from_the_learned_potential": {"cubic_cell_side_angstrom": 10.441, "positions_angstrom": {"Al": [[9.603, 2.9, 3.872], [7.515, 7.034, 8.807], [1.852, 0.429, 1.075], [0.254, 10.42, 7.795], [9.616, 1.852, 10.106], [6.646, 4.323, 9.21], [6.95, 2.609, 1.23], [9.882, 5.257, 2.396], [3.979, 6.083, 10.331], [5.446, 5.885, 6.435], [3.068, 4.483, 5.56], [6.439, 8.994, 4.283], [2.598, 8.763, 9.243], [5.062, 8.603, 1.991], [9.733, 4.715, 8.791], [0.423, 5.862, 5.117], [0.985, 8.174, 2.668], [4.697, 0.342, 5.276], [8.231, 8.15, 1.561], [5.253, 2.742, 7.048], [5.16, 8.435, 7.324], [0.469, 2.88, 6.258], [2.468, 2.419, 8.047], [7.017, 5.8, 1.008], [9.173, 0.314, 1.779], [8.17, 9.862, 9.34], [7.996, 3.588, 6.593], [7.295, 1.313, 4.306], [10.195, 7.804, 7.691], [0.986, 6.768, 10.341]], "O": [[0.014, 4.174, 5.083], [8.661, 8.33, 8.511], [4.653, 8.398, 3.726], [6.342, 2.494, 2.881], [6.761, 3.143, 7.916], [2.52, 7.145, 3.086], [3.111, 9.861, 5.724], [8.474, 6.379, 1.901], [7.077, 4.978, 5.974], [5.969, 5.447, 2.344], [5.286, 5.335, 9.469], [7.553, 7.512, 4.641], [8.767, 1.407, 3.102], [6.324, 7.113, 7.551], [1.798, 9.963, 2.569], [3.497, 1.306, 4.201], [3.255, 4.891, 1.034], [5.094, 5.963, 4.658], [5.413, 2.061, 0.467], [2.715, 1.909, 1.598], [9.933, 6.921, 6.19], [0.413, 1.737, 4.837], [4.088, 7.19, 6.651], [9.952, 9.482, 6.556], [8.18, 1.569, 0.602], [8.575, 9.544, 0.561], [0.082, 6.329, 8.834], [1.139, 1.403, 7.417], [10.434, 6.575, 3.541], [9.613, 3.607, 7.392], [7.254, 4.139, 0.416], [7.158, 7.277, 0.057], [8.535, 4.372, 3.361], [0.215, 3.548, 2.483], [2.129, 3.438, 6.624], [4.526, 4.329, 6.652], [6.508, 10.267, 9.065], [10.062, 3.509, 10.013], [5.639, 9.388, 5.962], [4.504, 7.224, 1.114], [7.901, 10.032, 4.76], [0.861, 8.168, 0.878], [9.562, 9.041, 2.739], [1.093, 8.726, 4.544], [3.252, 4.159, 3.838], [8.054, 5.345, 8.724], [9.411, 0.615, 8.833], [0.581, 5.482, 0.981], [4.141, 1.805, 8.094], [4.213, 9.107, 8.62], [2.14, 3.15, 9.54], [0.202, 1.005, 0.864], [6.768, 8.592, 2.438], [1.064, 8.894, 8.366], [8.279, 2.494, 5.276], [2.62, 10.356, 10.038], [2.628, 6.997, 9.617], [5.716, 1.716, 5.76], [2.124, 6.008, 5.538], [5.765, 0.245, 3.753], [4.658, 10.173, 1.287]], "Zr": [[1.598, 3.61, 0.929], [7.14, 5.652, 4.019], [3.941, 5.715, 2.834], [9.325, 8.616, 4.845], [1.755, 0.325, 4.442], [4.603, 1.482, 2.453], [3.097, 7.867, 5.005], [4.792, 0.481, 9.714]]}}, "structure_relaxed_by_dft": {"cubic_cell_side_angstrom": 10.4, "positions_angstrom": {"Al": [[9.513, 2.935, 3.842], [7.485, 7.019, 8.765], [1.814, 0.391, 1.087], [0.253, 10.397, 7.765], [9.569, 1.906, 10.087], [6.552, 4.332, 9.152], [6.865, 2.664, 1.267], [9.901, 5.276, 2.361], [3.983, 6.033, 10.137], [5.284, 5.786, 6.696], [3.128, 4.409, 5.401], [6.426, 8.9, 4.203], [2.598, 8.745, 9.185], [5.133, 8.519, 1.875], [9.689, 4.713, 8.784], [0.439, 5.845, 5.096], [1.035, 8.155, 2.694], [4.667, 0.279, 5.247], [8.355, 8.183, 1.577], [5.257, 2.628, 7.041], [5.137, 8.401, 7.311], [0.45, 2.873, 6.194], [2.454, 2.439, 7.956], [7.102, 5.863, 1.095], [9.101, 0.387, 1.786], [8.14, 9.86, 9.285], [7.959, 3.528, 6.677], [7.227, 1.289, 4.355], [10.162, 7.776, 7.686], [0.996, 6.782, 10.331]], "O": [[10.341, 4.182, 5.06], [8.646, 8.311, 8.509], [4.713, 8.226, 3.6], [6.239, 2.555, 2.921], [6.735, 3.033, 7.97], [2.533, 7.101, 3.048], [3.118, 9.75, 5.715], [8.692, 6.427, 1.609], [6.963, 4.908, 6.159], [6.042, 5.623, 2.457], [5.115, 5.297, 8.98], [7.537, 7.405, 4.587], [8.647, 1.445, 3.111], [6.339, 7.139, 7.483], [1.828, 9.933, 2.613], [3.465, 1.302, 4.258], [3.393, 4.814, 0.925], [4.912, 5.91, 4.804], [5.357, 2.066, 0.5], [2.697, 1.873, 1.58], [9.911, 6.88, 6.194], [0.356, 1.734, 4.784], [3.986, 7.13, 6.803], [9.9, 9.459, 6.529], [8.123, 1.66, 0.624], [8.553, 9.57, 0.55], [0.069, 6.32, 8.848], [1.164, 1.377, 7.306], [10.39, 6.589, 3.54], [9.598, 3.564, 7.408], [7.0, 4.223, 0.443], [6.998, 7.228, 0.008], [8.459, 4.465, 3.278], [0.205, 3.555, 2.476], [2.114, 3.423, 6.5], [4.488, 4.147, 6.578], [6.489, 10.267, 8.991], [9.972, 3.578, 10.069], [5.559, 9.219, 5.849], [4.513, 7.146, 1.002], [7.854, 9.954, 4.754], [0.863, 8.196, 0.899], [9.56, 9.07, 2.754], [1.119, 8.647, 4.564], [3.294, 4.09, 3.661], [8.0, 5.31, 8.694], [9.386, 0.668, 8.804], [0.776, 5.494, 1.053], [4.093, 1.755, 8.057], [4.219, 9.094, 8.607], [2.047, 3.125, 9.461], [0.184, 1.036, 0.89], [6.832, 8.564, 2.374], [1.061, 8.874, 8.326], [8.195, 2.551, 5.262], [2.591, 10.324, 9.996], [2.602, 6.989, 9.557], [5.765, 1.586, 5.774], [2.153, 5.928, 5.444], [5.72, 0.209, 3.716], [4.649, 10.106, 1.274]], "Zr": [[1.645, 3.595, 0.939], [7.028, 5.525, 4.231], [3.974, 5.731, 2.73], [9.305, 8.553, 4.834], [1.723, 0.298, 4.499], [4.544, 1.484, 2.478], [3.206, 7.749, 5.001], [4.767, 0.488, 9.699]]}}, "run_times": ["melt and quench on the learned potential PET-MAD-S 1.6, 3 runs (99 atoms): 5,628 to 5,799 s each on 4 vCPUs (Intel Xeon).", "r²SCAN+rVV10 relaxation in VASP, 6 runs (99 to 102 atoms): 320 to 523 s each on 16 vCPUs (AMD EPYC).", "r²SCAN response to a field in VASP, 4 runs (99 to 102 atoms): 550 to 1,236 s each on 16 vCPUs (AMD EPYC, Intel Xeon).", "r²SCAN+rVV10 force constants in VASP, 4 runs (99 to 102 atoms): 390 to 1,020 s each on 16 vCPUs (AMD EPYC, Intel Xeon).", "r²SCAN+rVV10 elastic constants in VASP, 6 runs (99 to 102 atoms): 519 to 881 s each on 16 vCPUs (AMD EPYC, Intel Xeon).", "HSE06 levels in VASP, 4 runs (99 to 102 atoms): 122 to 187 s each on 16 vCPUs (AMD EPYC).", "r²SCAN optical spectrum in VASP, 4 runs (99 to 102 atoms): 349 to 625 s each on 16 vCPUs (AMD EPYC).", "melt and quench on the learned potential PET-MAD-S 1.6 (with VASP's single points, to correct its pressure), 3 runs (102 atoms): 7,954 to 7,985 s each on 4 vCPUs (AMD EPYC)."]}